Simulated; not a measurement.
{"molecule": "RuI(CO)4", "what": "The cross section and rate for the ionisation of tetracarbonyliodoruthenium by electrons, with its polarisability, in the gas", "formula": "C4IO4Ru", "ligands": {"CO": "carbonyl"}, "about": "Each species is calculated as one molecule in vacuum, in its lowest form found. Molecules are chosen to fill series, and some have never been made.", "series": ["The ions of MI(CO)4, in the gas", "The ions of Ru(CO)4X, in the gas", "The ions of RuIₙ(CO)4, in the gas", "The ions of RuI(CO)ₙ, in the gas"], "method": {"structure": "The lowest form found of the neutral, a doublet, from starts that the learned potential OrbMol-v2 proposed. It was relaxed in ωB97X-D3(BJ), in PySCF.", "cross_section": "The binary-encounter-Bethe (BEB) model of Kim and Rudd (Phys. Rev. A 50, 3954), a formula with no fitted constant, on the binding and kinetic energies of Hartree–Fock orbitals from PySCF 2.15.1. Those are in def2-TZVP. The level with the largest share (76%) of the orbital that ωB97X-D3(BJ)'s ion lacks is moved to ωB97M-V's vertical ionisation energy, as is any that lies above that, and the others keep Hartree–Fock's energies, which are often too deep. The rates depend strongly on those levels, so they're rougher than the peak. It's the total over all the ions that a collision gives, but leaves out excitation followed by autoionisation. Orbitals of like energies are listed together. Atoms beyond Ne have that basis uncontracted, and SBKJC core potentials, after Huo and Kim (Chem. Phys. Lett. 319, 576). Ionisation from those cores is left out.", "on_G₀W₀'s_levels": "The same sum, on ωB97X-D3(BJ)'s orbitals in that basis, with their binding energies from PySCF's G₀W₀ (density-fitted, by analytic continuation), and with no level moved. Each estimates a band of the photoelectron spectrum, without spin–orbit coupling, though beyond about 20 eV a real band often breaks up into satellites. Levels that DFT puts deeper than 40 eV only keep DFT's energies, and are marked so. A level's make-up is Löwdin's, in the free atoms' orbitals. Each spin has levels of its own, which only roughly stand for the ion's multiplets.", "dipole_and_polarisability": "ωB97M-V without its VV10 term, in PySCF, with all electrons in x2c-TZVPPall and diffuse functions. The polarisability is the electronic part alone, from the dipole in small static fields."}, "checks_against_measurements": ["On 1 measured peak cross section of a transition metal's compound, BEB on Hartree–Fock's levels is off by 0.30 Å² (2.0%), but that is too few to judge. BEB on G₀W₀'s levels is off by 9.7%.", "The rates, and the cross sections away from the peak, aren't checked.", "On 23 measured first photoelectron bands of transition metals' compounds (mostly closed shells), G₀W₀ is off by a mean of 0.25 eV (2.6%) and at most 0.7 eV, which passes the limit of 5% that was set beforehand. Their deeper levels aren't checked.", "On 16 measured polarisabilities (of hydrides, halides, three metallocenes and OsO4), ωB97M-V is off by a mean of 0.31 Å³ (3.6%), which passes the limit of 6% that was set beforehand, as do its trends. It had no case like this one, so this counts as unchecked."], "vertical_ionisation_energy_eV": {"ωB97M-V": 7.69, "PBE0-D3(BJ)": 7.73, "r²SCAN-D4": 7.73, "B2GP-PLYP-D3(BJ)": 7.7}, "Hartree–Fock_orbitals_[binding_eV,kinetic_eV,electrons]": [[8.6, 34.3, 1, "moved to the ionisation energy"], [9.1, 17.6, 3], [9.8, 28.1, 1], [10.4, 21.3, 1], [11.0, 30.6, 1], [12.3, 62.0, 1], [12.6, 57.3, 2], [12.8, 59.2, 2], [13.3, 61.9, 1], [17.5, 51.9, 2], [18.2, 53.6, 9], [18.6, 51.7, 5], [18.9, 51.0, 6], [19.9, 50.6, 2], [22.8, 39.1, 2], [22.8, 69.0, 6], [23.6, 39.5, 2], [42.1, 78.1, 8], [61.0, 59.6, 3], [62.5, 59.6, 3], [89.2, 37.2, 2], [310.7, 436.2, 8], [563.1, 794.4, 8]], "BEB_cross_section_Å²": {"8 eV": 0.0349, "10 eV": 0.583, "12 eV": 1.82, "15 eV": 3.87, "20 eV": 6.94, "30 eV": 12.7, "50 eV": 17.7, "70 eV": 19.1, "100 eV": 19.0, "200 eV": 15.7, "500 eV": 9.54, "1000 eV": 5.88}, "its_peak": {"eV": 81, "Å²": 19.2}, "BEB_rate_coefficient_for_Maxwellian_electrons_m³_per_s": {"kT = 2 eV": {"value": 8.8e-16, "with_the_methods'_highest_and_lowest_ionisation_energies": [8.7e-16, 8.8e-16]}, "kT = 3 eV": {"value": 5.5e-15, "with_the_methods'_highest_and_lowest_ionisation_energies": [5.5e-15, 5.5e-15]}, "kT = 5 eV": {"value": 2.9e-14, "with_the_methods'_highest_and_lowest_ionisation_energies": [2.9e-14, 2.9e-14]}, "kT = 10 eV": {"value": 1.3e-13, "with_the_methods'_highest_and_lowest_ionisation_energies": [1.3e-13, 1.3e-13]}}, "on_G₀W₀'s_levels": {"G₀W₀_levels_[binding_eV,kinetic_eV,electrons,make-up]": [[7.7, 44.1, 1, "33% I 5p, 31% Ru 4d"], [8.8, 20.6, 3, "87% I 5p"], [9.2, 30.0, 1, "59% I 5p"], [9.9, 27.3, 1, "64% I 5p"], [10.2, 27.4, 1, "63% I 5p"], [10.4, 62.2, 1, "75% Ru 4d"], [10.8, 60.2, 2, "70% Ru 4d"], [10.9, 50.3, 2, "64% Ru 4d, 22% I 5p"], [11.1, 59.7, 1, "70% Ru 4d, 20% O 2p"], [15.1, 52.6, 2, "36% C 2s, 28% C 2p"], [16.1, 54.4, 2, "40% O 2p, 22% C 2p"], [16.5, 54.7, 11, "61% O 2p, 28% C 2p"], [16.9, 51.5, 7, "54% O 2p, 33% C 2p"], [17.2, 57.4, 2, "40% O 2p"], [19.6, 69.5, 6, "50% O 2p, 21% C 2s"], [19.8, 58.1, 2, "32% O 2p, 26% C 2s"], [20.3, 13.2, 2, "83% I 5s"], [35.7, 79.3, 8, "57% O 2s"], [54.8, 60.1, 6, "98% Ru 4p", "DFT's"], [78.2, 37.5, 2, "93% Ru 4s", "DFT's"], [284.0, 435.4, 8, "99% C 1s", "DFT's"], [526.1, 793.7, 8, "100% O 1s", "DFT's"]], "BEB_cross_section_Å²": {"8 eV": 0.0336, "10 eV": 0.742, "12 eV": 2.34, "15 eV": 4.74, "20 eV": 8.87, "30 eV": 15.7, "50 eV": 21.2, "70 eV": 22.6, "100 eV": 22.2, "200 eV": 18.1, "500 eV": 11.0, "1000 eV": 6.72}, "its_peak": {"eV": 78, "Å²": 22.7}, "BEB_rate_coefficient_for_Maxwellian_electrons_m³_per_s": {"kT = 2 eV": 1.1e-15, "kT = 3 eV": 6.9e-15, "kT = 5 eV": 3.6e-14, "kT = 10 eV": 1.7e-13}, "agreement": "Its first level, at 7.65 eV, is 1% below ωB97M-V's vertical ionisation energy without its spin–orbit shift. Its peak is 18% above that on Hartree–Fock's levels, and its rate at kT = 3 eV is 26% above theirs."}, "in_ωB97M-V": {"dipole_moment_D": 3.12, "mean_polarisability_Å³": 20.0}, "atoms_in_ωB97X-D3(BJ)_Å": "Ru 0.000 0.000 0.000; I -1.977 -1.627 -0.674; C -1.334 0.877 1.140; O -2.125 1.379 1.773; C 1.145 -1.256 -0.979; O 1.783 -1.982 -1.565; C -0.064 1.329 -1.414; O -0.077 2.118 -2.226; C 1.467 0.722 0.989; O 2.341 1.169 1.562", "run_times": ["ωB97X-D3(BJ) relaxations of a neutral species, with its vibrations, and its single points in four functionals and with spin–orbit coupling, and its ions at that structure, its Hartree–Fock orbitals and its dipole in small fields, in PySCF (10 atoms): 3,159 s on 8 vCPUs (AMD EPYC).", "ωB97X-D3(BJ) single points of a neutral and its cation, with the neutral's Hartree–Fock orbitals and G0W0 levels, in PySCF (10 atoms): 610 s on 8 vCPUs (AMD EPYC)."]}